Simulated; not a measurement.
{"formula": "Hf2IrPd", "space_group": "Cmcm", "property": "electric field gradients and quadrupole couplings", "method": {"name": "r²SCAN", "program": "our DFT code", "known_error": "These runs use's own PAW data, which differ from the ground state's."}, "notes": ["The gradients are for atoms at rest. Vzz is the tensor's principal value of largest size. A coupling is the size of eQVzz/h, for the isotope's tabulated quadrupole moment Q (Stone, IAEA, INDC(NDS)-0833, 2021). A site's number counts its element's sites in the structure's order.", "Spin–orbit coupling is left out, which can move the gradients at and beside Hf and Ir. In our tests it moved some heavy elements' by next to nothing, and Bi's in Bi₂Se₃ by over half."], "caution": "Some of these results are doubtful; see the notes after them.", "values": {"sites": {"Hf1": {"Vzz_1e21_V_per_m2": 10.5, "asymmetry": 0.27, "isotope": "177Hf", "quadrupole_coupling_size_MHz": 852, "highest_NQR_line_MHz": 181}, "Hf2": {"Vzz_1e21_V_per_m2": -7.75, "asymmetry": 0.06, "isotope": "177Hf", "quadrupole_coupling_size_MHz": 631, "highest_NQR_line_MHz": 135}, "Ir": {"Vzz_1e21_V_per_m2": -21.3, "asymmetry": 0.18, "Vzz_axis": "along c", "isotope": "191Ir", "quadrupole_coupling_size_MHz": 420, "highest_NQR_line_MHz": 211}, "Pd": {"Vzz_1e21_V_per_m2": -5.5, "asymmetry": 0.52, "isotope": "105Pd", "quadrupole_coupling_size_MHz": 87.8, "highest_NQR_line_MHz": 25.2}}}, "structure": {"cell": {"a": 3.482, "b": 19.39, "c": 4.333}, "sites": [["Hf", "4c", 0, 0.0641, 0.25], ["Hf", "4c", 0, 0.8039, 0.25], ["Ir", "4c", 0, 0.6674, 0.25], ["Pd", "4c", 0, 0.4441, 0.25]], "relaxed_in": "r²SCAN", "starting_structure": "a calculated one from the Open Quantum Materials Database"}, "ground_state": {"method": "r²SCAN", "program": "our DFT code", "energy_above_hull_meV_per_atom": 10, "magnetic_order": "none"}, "notes_on_the_results": {"notes": ["By Löwdin's projections in our DFT code, Ir's d orbitals hold 8.02 electrons, and dxy + dx²−y² − (dxz + dyz)/2 − dz² is +0.02, with z along the axis of Vzz. These counts move charge from anions to cations, so they compare only between sites with like neighbours, and to about 0.03 electron. A positive imbalance makes Vzz more positive, but uneven p orbitals, which aren't counted, often outweigh it.", "The gradient at Pd is what is left of large parts that cancel. In our repeats of gradients over 0.3 × 10²¹ V/m² that passed our other checks, our DFT code's and VASP's sizes differed by over a quarter at 3 of 36 sites of Pd.", "The gradient at Ir is less sure than the known error says.", "At Hf1, Hf2 and Pd, a coarser mesh of k-points may change the gradient by up to a quarter, or by 0.04 × 10²¹ V/m² where it is small.", "The remaining notes are on the crystal's structure and ground state.", "The crystal lies 10 meV per atom above another structure of this formula, one built by analogy with a form of Hf₂CoPd, in space group C2/m."]}, "run_times": {"this_property": ["Our DFT code, r²SCAN single point with electric field gradients (8 atoms, 2,750 k-points): 70 s on 16 vCPUs (Intel Xeon).", "Our DFT code, r²SCAN single point with electric field gradients on a coarser k-mesh as a check (8 atoms, 1,280 k-points): 1.8 min on 4 vCPUs (Intel Xeon).", "Our DFT code, r²SCAN single point (8 atoms, 640 k-points): 53 s on 4 vCPUs (AMD EPYC).", "Together these used 29 vCPU-minutes."]}}